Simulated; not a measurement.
{"formula": "LiCa2NpSe4", "space_group": "P2/m", "property": "refractive index and optical absorption", "method": {"name": "r²SCAN+rVV10 by independent particles, moved to HSE06's gap, without excitons, local fields, phonons or spin–orbit coupling", "program": "dft", "known_error": "In our test on PbTe, whose gap spin–orbit coupling nearly closes, this method falsely made it a solar cell of 28% efficiency."}, "notes": ["Spin–orbit coupling, which is left out, splits a partly filled f shell, and may change the gap and this spectrum markedly.", "The onsets share the error of HSE06's gap. We have no test on such magnets, and in our tests on four magnetic dioxides of actinides HSE06 missed the measured gap by 0.3 eV on average.", "The remaining notes are on the crystal's structure and ground state.", "A partly filled 5f shell has several states in r²SCAN, and a calculation can end in one that is up to 0.1 eV per atom above the lowest, with another gap and another ranking of the magnetic orders.", "The ground state's moments on neptunium are the spins alone, without the orbital moments that spin–orbit coupling brings. The real moments on neptunium, and their order, may be quite different, or they may vanish.", "r²SCAN puts the filled 5f levels of neptunium too high and the empty ones too low, so the real gap may be much wider than r²SCAN's.", "The ground state's two gaps alone don't show whether spin–orbit coupling has inverted the bands.", "With spin–orbit coupling a gap in r²SCAN+rVV10 is usually too narrow, unless the bands are inverted, so it needn't be nearer the real one than the gap without.", "r²SCAN+rVV10 can choose the wrong magnetic order, or give one to a crystal that really has none."], "caution": "Some of these results are doubtful; see the notes after them.", "structure": {"cell": {"a": 7.115, "b": 4.174, "c": 7.182, "beta": 108.95}, "sites": [["Li", "1a", 0, 0, 0], ["Ca", "1f", 0, 0.5, 0.5], ["Ca", "1g", 0.5, 0, 0.5], ["Np", "1e", 0.5, 0.5, 0], ["Se", "2m", 0.2465, 0, 0.7541], ["Se", "2n", 0.2488, 0.5, 0.2471]], "relaxed_in": "r²SCAN+rVV10", "starting_structure": "a calculated one from the Alexandria database"}, "values": {"refractive_index_at_long_wavelengths": 2.51, "electronic_permittivity": 6.32, "refractive_index_at_589_nm": 2.54, "refractive_index_at_589_nm_by_polarisation": {"along b": 2.43, "at 34° from a": 2.55, "at 15° from c": 2.67}, "birefringence_at_long_wavelengths": 0.382, "birefringence_at_589_nm": 0.245, "abbe_number": null, "onset_of_direct_absorption_at_1_per_μm_eV": 1.19, "onset_above_band_gap_eV": 0.0, "onset_of_direct_absorption_at_10_per_μm_eV": 2.62, "direct_absorption_at_589_nm_per_μm": 4.7, "efficiency_of_an_ideal_solar_cell_0.5_μm_thick_by_direct_absorption_percent": 32.9}, "ground_state": {"method": "r²SCAN+rVV10", "program": "dft", "energy_above_hull_meV_per_atom": 25, "magnetic_order": "ferromagnetic", "kind_of_order_is_decided_in_this_method": false}, "notes_on_the_results": {"notes": ["Spin–orbit coupling takes much of r²SCAN+rVV10's gap, so this spectrum, which lacks it, may be far from the real one.", "Every transition is moved up by 0.83 eV, which makes the least direct gap 1.19 eV, as in HSE06. That is also its band gap.", "The transition across r²SCAN+rVV10's least direct gap, at Γ, is weak: its Kane energy 2|p|²/m is 0.93 eV, as a mean over polarisations. The first transition at that point whose mean Kane energy is 1 eV or more lies 2.42 eV higher.", "Some polarisation reaches 1 per μm at 1.19 eV, and at 2.16 eV all of them do, a spread of 0.97 eV. The first polarisation lies along b and the last at 30° from a, 90° apart.", "Up to 8 eV, the mean ε₂, smoothed by 0.1 eV, has peaks of 2.4 at 1.4 eV, 1.7 at 2.5 eV, 6.8 at 5.8 eV and 9.1 at 7.5 eV.", "Light of 589 nm lies above the direct gap, so the index there is the real part of a complex one, which we haven't tested and which can change fast with the wavelength. The mean index rises by 0.0106 from 656 to 486 nm, for an Abbe number of 145.7, which doesn't count, since the crystal absorbs at or near those wavelengths.", "Sunlight (AM1.5G) offers 40.4 mA/cm² above the band gap of 1.19 eV, of which a film 500 nm thick on a mirror, with no reflection at its front, absorbs 39.9. With only the radiative loss of a perfect absorber with that gap, a film's efficiency would be 32.9%. That is as uncertain as the absorption near the edge.", "The shift exceeds the gap that it corrects, so the strength of the absorption near the edge is uncertain. Where that absorption is strong, the index is uncertain too, even at long wavelengths. In a magnet one shift for all transitions is crude, and those within an ion's own shell, which colour many such crystals, are missing. With Np, spin–orbit coupling could lower the edge by anything from almost nothing to about 1.2 eV, and no value from this spectrum is corrected for that. If p, d or f levels of Np form a band edge, spin–orbit coupling mixes them, which can brighten a weak or forbidden transition, though not one that parity forbids, and can shrink the spread between polarisations. r²SCAN+rVV10 misplaces the f levels of Np, so the transitions from or to them are unreliable.", "The remaining notes are on the crystal's structure and ground state.", "The magnetic order is undecided, since the lowest states are too close to rank with confidence.", "The gap depends on the order: in r²SCAN+rVV10 and on the same k-points, another state, with opposed spins and no net moment, has a gap that is 0.16 eV wider."]}, "run_times": {"this_property": ["HSE06 single point with band energies, 2 runs (8 atoms, 45 k-points, bands at 8 k-points, spin-polarised): 2.9 to 6.2 min each on 16 vCPUs (Intel Xeon).", "PBEsol+U single point, 2 runs (8 atoms, 12 k-points, spin-polarised): 13 to 71 s each on 4 vCPUs (Intel Xeon).", "PBEsol+U search for the lowest filling of the orbitals (8 atoms, 12 k-points, spin-polarised, light settings): 2.8 min on 4 vCPUs (Intel Xeon).", "r²SCAN+rVV10 single point with independent-particle optics, 2 runs (8 atoms, 240 k-points, spin-polarised): 63 s (1 k-point for the optics, 33 empty bands) and 7.2 min (60 empty bands, k·p interpolation between the k-points) on 16 vCPUs.", "Together these used 4.9 vCPU-hours."]}}